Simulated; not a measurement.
{"material": "amorphous SiO₂/largely crystalline HfO₂ with an oxide layer of 75% Lu and 25% Al", "family": "dipole layers between amorphous silica and largely crystalline hafnia", "design": {"dopant": "Al", "codopant": "Lu", "share": 75}, "added_cations_1e14_per_cm2": {"Al": 1.81, "Lu": 5.44}, "method": "Learned potentials made this structure. NEP89 quenched the two films, and PET-MAD relaxed them, and then, with every mass set to 25 u, melted the middle of the stack at 5000 K, held it at 3200 K for 4.5 ps, cooled it to 1400 K in 9 ps and then to 100 K, and relaxed it. r²SCAN at 500 eV (PAW, Γ point, dipole correction) then relaxed it for up to 12 steps, towards 0.12 eV/Å. Atoms tagged 0 stayed where the potentials put them, and those tagged 2 moved as one body. The undoped stacks' and crystalline oxides' values were calculated beforehand in the DFT code, with the same PAW files. A threshold shift is the vacuum step of a blank, which is the same stack with a layer of HfO₂, less this stack's.", "check_against_measurements": "This method missed its check: for six elements, differences between mean shifts were 0.32 V off, where 0.25 was allowed and predicting no change gives 0.44. That supports a large change's direction, and not its size. The other quantities are unchecked. Measured with Al alone, in other stacks: +40 mV for each 10¹⁴/cm² (Suarez-Segovia et al., IEEE Electron Device Letters), and +0.12 V for 0.56 nm of its oxide (Zheng et al., IEEE Transactions on Electron Devices, 2022). No measured shift was compared for Lu.", "limits": "There is no silicon channel, gate metal or fixed charge, and the layer was put at the interface by hand. The potentials have no explicit long-range electrostatics. PET-MAD's energies favour large dipoles more than r²SCAN's do, so it probably exaggerates differences between layers. The slab's free faces can set its gap. The melt's height is fixed by an assumed volume for each oxide, which the added thickness mostly repeats.", "note": "This is one small glass. Its step scatters from glass to glass by 0.6 to 1.2 V, depending on the layer, so only the mean of many is a prediction. A state's shares are as the DFT code divides it among the atoms, and another division would give other shares.", "zero_of_the_shifts": "The blank only adds HfO₂ to HfO₂, which should shift nothing, yet its vacuum step lies 0.26 ± 0.05 V from that of the stack with no layer, for an unknown cause. So the zero of these shifts is unsure by about that much, and those from the blank were mostly more negative than the measured ones. This layer's mean shift is negative from the blank and positive from the stack with no layer, so the calculation doesn't show which way it moves a threshold.", "threshold_shift_of_all_cells_V": {"mean": -0.116, "standard_error": 0.075, "cells": 128, "mean_from_the_stack_with_no_layer": 0.149}, "r2SCAN": {"vacuum_step_hafnia_less_silica_eV": -0.336, "slab_gap_eV": 3.985, "highest_filled_state_shares": {"O": 0.89, "Si": 0.01, "Hf": 0.01, "Al": 0.01, "Lu": 0.09}, "lowest_empty_state_shares": {"O": 0.63, "Si": 0.17, "Hf": 0.01, "Al": 0.0, "Lu": 0.18}, "threshold_shift_V": -1.518, "largest_force_left_eV_per_angstrom": 0.523, "dopants": {"Al": {"effective_coordination_number": 3.97, "oxygen_bond_angstrom": 1.771, "share_of_its_oxygens_on_Si": 0.14, "share_of_its_oxygens_on_Hf": 0.43}, "Lu": {"effective_coordination_number": 5.23, "oxygen_bond_angstrom": 2.217, "share_of_its_oxygens_on_Si": 0.42, "share_of_its_oxygens_on_Hf": 0.54}}, "Si_O_Si_bridges": 42, "oxygens_on_one_Si": 12, "O_O_bonds": 0}, "structure_from_the_learned_potentials": {"cell_angstrom": [10.5, 10.5, 29.0], "elements": "O O O O O O O O O O Si O O Si O Si O Si Si Si O O Si O Si Si O O O O O O O O O Si Si Si Si O O O O Si Si Si Si O O O O O O Si O Si Si Si O Si Si O O O Si O O O O O O O Hf O O Hf O O O Hf Hf O Hf O Hf Hf Hf Hf O Hf O O Hf O O O Hf Hf Hf O O O O O O O O O O O O Hf Hf O Hf Hf O O O Hf O O Hf O O O O O Hf O O O O O O Hf O O Hf O O O O Hf O O Al Lu Lu O O Lu Lu O O O O Lu Lu O O Al O O", "tags": "00000010100110011001011100111000000101111111001101010010101110101011111111121122221111221121212211222221111222121122121111112121212212212211222211111111111111111111", "positions_angstrom": [[5.554, 1.892, 6.362], [6.562, 4.452, 5.853], [10.26, 9.547, 7.799], [0.335, 1.472, 8.918], [4.855, 10.169, 7.726], [3.696, 0.195, 5.385], [8.691, 4.978, 10.064], [0.95, 10.071, 5.472], [3.985, 7.963, 14.415], [6.982, 8.707, 7.827], [5.445, 3.518, 6.656], [4.015, 9.18, 16.731], [6.678, 0.878, 14.302], [2.313, 3.588, 6.289], [0.058, 5.784, 8.065], [3.505, 7.2, 9.72], [2.412, 5.247, 12.916], [0.138, 5.9, 6.45], [1.889, 1.726, 8.522], [5.57, 7.578, 14.043], [4.656, 7.613, 8.631], [2.188, 6.864, 8.845], [3.005, 8.776, 15.518], [6.927, 3.468, 10.262], [2.177, 0.62, 5.846], [10.296, 10.442, 9.128], [5.039, 1.491, 11.075], [2.71, 0.385, 11.825], [7.582, 1.575, 11.576], [8.821, 9.131, 5.768], [3.919, 3.954, 6.198], [5.776, 3.847, 8.246], [0.394, 7.495, 6.1], [2.238, 0.575, 7.454], [6.264, 9.827, 5.586], [7.624, 10.062, 14.273], [7.304, 8.705, 6.214], [3.438, 1.66, 11.127], [0.916, 6.044, 9.383], [8.069, 7.41, 11.224], [8.976, 10.425, 10.075], [6.276, 5.998, 10.033], [3.162, 8.458, 10.705], [2.721, 4.757, 11.402], [7.601, 5.665, 6.296], [6.919, 4.729, 9.05], [8.82, 0.521, 11.603], [6.617, 8.786, 14.372], [7.612, 5.646, 7.918], [3.703, 5.842, 10.646], [9.173, 5.46, 5.849], [10.056, 1.469, 12.021], [2.057, 3.175, 7.837], [10.387, 9.056, 6.256], [1.024, 9.815, 10.016], [5.102, 0.3, 6.242], [6.46, 7.353, 10.943], [5.566, 8.991, 8.592], [1.391, 4.799, 10.374], [2.008, 9.489, 11.253], [6.244, 2.503, 11.384], [7.103, 7.134, 5.759], [5.715, 7.275, 12.42], [1.957, 2.213, 5.423], [9.14, 6.246, 10.953], [1.336, 4.87, 5.939], [6.046, 8.807, 10.196], [0.002, 6.97, 10.372], [3.116, 3.183, 11.613], [1.161, 8.785, 12.439], [3.005, 1.595, 9.605], [8.494, 9.948, 12.787], [6.673, 2.792, 14.594], [6.776, 9.53, 17.99], [4.873, 4.55, 19.445], [1.412, 7.255, 22.082], [5.189, 7.087, 19.927], [8.35, 4.465, 19.636], [8.412, 5.89, 23.558], [10.163, 4.59, 23.187], [4.915, 2.006, 22.085], [4.915, 5.887, 23.554], [10.118, 5.543, 19.395], [3.09, 1.854, 17.917], [1.347, 2.998, 17.976], [1.392, 8.169, 18.215], [6.661, 9.839, 23.184], [6.665, 4.594, 23.185], [10.12, 1.754, 17.982], [6.625, 0.481, 19.488], [6.661, 8.366, 21.792], [2.962, 4.516, 17.485], [1.412, 2.004, 22.086], [1.384, 4.449, 19.525], [1.411, 8.695, 23.607], [8.41, 0.637, 23.562], [5.054, 8.341, 18.207], [10.215, 0.407, 19.461], [10.16, 9.841, 23.185], [3.163, 3.116, 21.801], [10.163, 3.116, 21.799], [8.409, 8.696, 23.604], [4.916, 3.446, 23.611], [10.16, 9.424, 17.996], [1.23, 6.974, 19.884], [4.751, 9.816, 19.48], [10.187, 6.949, 17.733], [4.909, 0.637, 23.557], [10.163, 8.366, 21.795], [3.162, 8.368, 21.795], [10.239, 7.866, 14.548], [8.412, 7.254, 22.08], [3.126, 5.56, 19.415], [8.452, 7.01, 19.85], [4.912, 7.255, 22.08], [3.164, 4.59, 23.187], [8.446, 9.766, 19.842], [1.413, 5.886, 23.555], [5.971, 6.337, 15.034], [6.623, 5.634, 19.44], [6.776, 7.05, 17.745], [8.5, 3.439, 13.712], [8.442, 8.444, 18.383], [2.108, 9.949, 14.918], [8.413, 3.447, 23.612], [1.713, 9.801, 19.321], [10.16, 5.838, 21.599], [3.261, 7.223, 18.336], [8.413, 2.004, 22.087], [8.417, 1.738, 19.916], [1.412, 3.444, 23.615], [3.155, 0.588, 21.6], [10.062, 4.249, 17.724], [3.162, 5.839, 21.601], [10.158, 0.588, 21.602], [3.208, 0.684, 19.526], [4.912, 8.695, 23.608], [6.66, 0.589, 21.601], [8.354, 2.967, 18.164], [4.925, 1.774, 20.003], [1.409, 0.636, 23.559], [6.664, 5.839, 21.597], [6.665, 3.117, 21.798], [3.161, 9.842, 23.185], [1.282, 3.024, 15.902], [0.814, 5.531, 15.067], [7.057, 5.901, 16.35], [4.896, 3.149, 17.72], [0.162, 9.864, 14.159], [6.614, 1.855, 18.049], [6.73, 4.586, 17.571], [2.753, 4.376, 15.308], [9.017, 3.425, 11.73], [8.846, 10.14, 15.292], [1.841, 7.795, 16.247], [4.902, 3.374, 15.536], [8.725, 5.851, 15.831], [9.78, 3.904, 15.381], [0.796, 6.704, 13.125], [5.982, 3.307, 12.736], [9.694, 5.531, 12.323], [10.297, 6.752, 15.894], [1.377, 1.768, 19.932], [8.073, 2.897, 16.141]]}, "structure_after_r2SCAN": {"cell_angstrom": [10.5, 10.5, 29.0], "elements": "O O O O O O O O O O Si O O Si O Si O Si Si Si O O Si O Si Si O O O O O O O O O Si Si Si Si O O O O Si Si Si Si O O O O O O Si O Si Si Si O Si Si O O O Si O O O O O O O Hf O O Hf O O O Hf Hf O Hf O Hf Hf Hf Hf O Hf O O Hf O O O Hf Hf Hf O O O O O O O O O O O O Hf Hf O Hf Hf O O O Hf O O Hf O O O O O Hf O O O O O O Hf O O Hf O O O O Hf O O Al Lu Lu O O Lu Lu O O O O Lu Lu O O Al O O", "tags": "00000010100110011001011100111000000101111111001101010010101110101011111111121122221111221121212211222221111222121122121111112121212212212211222211111111111111111111", "positions_angstrom": [[5.554, 1.892, 6.362], [6.562, 4.452, 5.853], [10.26, 9.547, 7.799], [0.335, 1.472, 8.918], [4.855, 10.169, 7.726], [3.696, 0.195, 5.385], [9.152, 5.108, 10.24], [0.95, 10.071, 5.472], [3.842, 8.545, 13.912], [6.982, 8.707, 7.827], [5.445, 3.518, 6.656], [4.217, 10.033, 16.059], [6.907, 1.108, 14.326], [2.313, 3.588, 6.289], [0.058, 5.784, 8.065], [3.498, 7.134, 9.657], [2.568, 5.37, 12.771], [0.138, 5.9, 6.45], [1.889, 1.726, 8.522], [5.366, 7.904, 13.774], [4.656, 7.613, 8.631], [2.189, 6.764, 8.8], [3.138, 9.738, 14.905], [7.33, 3.511, 10.074], [2.177, 0.62, 5.846], [10.296, 10.442, 9.128], [5.329, 1.673, 10.694], [3.197, 0.358, 11.533], [7.862, 1.655, 11.399], [8.821, 9.131, 5.768], [3.919, 3.954, 6.198], [5.776, 3.847, 8.246], [0.394, 7.495, 6.1], [2.238, 0.575, 7.454], [6.264, 9.827, 5.586], [7.588, 10.149, 14.276], [7.304, 8.705, 6.214], [3.736, 1.751, 10.951], [0.89, 6.011, 9.417], [8.165, 7.408, 11.295], [9.053, 10.301, 10.131], [6.41, 5.973, 10.06], [3.135, 8.332, 10.695], [2.828, 4.738, 11.311], [7.601, 5.665, 6.296], [6.919, 4.729, 9.05], [8.913, 0.453, 11.637], [6.454, 9.005, 14.238], [7.612, 5.646, 7.918], [3.805, 5.753, 10.487], [9.173, 5.46, 5.849], [10.25, 1.216, 12.113], [2.057, 3.175, 7.837], [10.387, 9.056, 6.256], [1.185, 9.912, 9.881], [5.102, 0.3, 6.242], [6.579, 7.384, 10.895], [5.566, 8.991, 8.592], [1.43, 4.723, 10.371], [2.209, 9.63, 11.099], [6.545, 2.595, 11.198], [7.103, 7.134, 5.759], [5.681, 7.393, 12.253], [1.957, 2.213, 5.423], [9.387, 6.354, 11.209], [1.336, 4.87, 5.939], [6.138, 8.824, 10.147], [0.236, 7.072, 10.517], [3.301, 3.198, 11.575], [1.356, 9.227, 12.381], [3.09, 1.746, 9.509], [8.4, 10.009, 12.818], [6.814, 3.056, 14.396], [6.782, 10.307, 17.383], [4.966, 5.403, 18.973], [1.498, 8.121, 21.476], [5.183, 7.916, 19.317], [8.451, 5.317, 19.13], [8.498, 6.756, 22.952], [10.248, 5.456, 22.581], [5.001, 2.872, 21.479], [5.001, 6.753, 22.948], [10.19, 6.402, 18.832], [3.148, 2.614, 17.344], [1.416, 3.81, 17.479], [1.446, 9.009, 17.612], [6.746, 10.705, 22.578], [6.751, 5.46, 22.579], [10.206, 2.555, 17.426], [6.718, 1.237, 18.882], [6.747, 9.232, 21.186], [3.135, 5.224, 17.006], [1.497, 2.87, 21.48], [1.484, 5.314, 18.967], [1.497, 9.561, 23.001], [8.496, 1.503, 22.956], [5.121, 9.124, 17.587], [10.297, 1.217, 18.884], [10.246, 10.707, 22.579], [3.249, 3.982, 21.195], [10.248, 3.982, 21.193], [8.495, 9.562, 22.998], [5.002, 4.313, 23.005], [10.313, 10.273, 17.429], [1.332, 7.824, 19.284], [4.818, 10.618, 18.867], [10.224, 7.771, 17.137], [4.995, 1.503, 22.951], [10.248, 9.232, 21.189], [3.248, 9.234, 21.189], [10.243, 8.317, 14.006], [8.498, 8.12, 21.474], [3.227, 6.421, 18.807], [8.516, 7.882, 19.2], [4.997, 8.121, 21.474], [3.249, 5.456, 22.581], [8.519, 10.621, 19.109], [1.499, 6.752, 22.949], [5.563, 6.659, 14.809], [6.732, 6.49, 18.893], [6.798, 7.786, 17.136], [8.666, 3.54, 13.241], [8.525, 9.311, 17.572], [2.417, 10.973, 14.222], [8.499, 4.313, 23.006], [1.816, 10.587, 18.77], [10.246, 6.704, 20.993], [3.294, 8.02, 17.574], [8.498, 2.87, 21.481], [8.507, 2.579, 19.363], [1.498, 4.31, 23.008], [3.241, 1.455, 20.994], [10.149, 5.065, 17.202], [3.248, 6.705, 20.995], [10.244, 1.454, 20.996], [3.285, 1.459, 18.939], [4.998, 9.561, 23.002], [6.745, 1.455, 20.995], [8.474, 3.802, 17.675], [5.011, 2.609, 19.372], [1.495, 1.502, 22.953], [6.75, 6.705, 20.991], [6.751, 3.983, 21.192], [3.247, 10.708, 22.579], [1.352, 3.682, 15.393], [0.989, 6.266, 14.92], [6.987, 6.504, 15.868], [5.0, 3.855, 17.412], [0.405, 10.306, 14.029], [6.773, 2.581, 17.442], [6.811, 5.268, 17.139], [3.05, 4.788, 14.895], [9.502, 3.362, 11.43], [8.706, 9.929, 15.422], [1.762, 9.066, 15.581], [5.069, 3.77, 15.172], [8.617, 6.43, 15.246], [9.922, 4.592, 14.711], [1.196, 7.168, 12.98], [6.126, 3.382, 12.498], [10.028, 5.75, 12.581], [10.132, 7.329, 15.409], [1.465, 2.605, 19.342], [8.266, 3.646, 15.653]]}, "run_times": ["melt and quench of 2 cells with the learned potential PET-MAD, 64 runs (164 atoms): 2,341 to 5,345 s each on 4 vCPUs (AMD EPYC, Intel Xeon).", "r²SCAN relaxation, 128 runs (164 atoms): 129 to 1,800 s each on 16 vCPUs (AMD EPYC, Intel Xeon).", "HSE06 single point, 4 runs (164 atoms): 453 to 1,175 s each on 16 vCPUs (AMD EPYC, Intel Xeon)."]}